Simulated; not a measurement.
{"formula": "SrAlSi", "space_group": "P6_3/mmc", "property": "Bader charges", "method": {"name": "r²SCAN, with Bader's analysis of the density", "program": "our DFT code", "known_error": "In our tests on over 100 crystals, our DFT code's and VASP's mean charges of an element differed by 0.01 e in the median, and by about 0.3 e at most, in perchlorates, where our DFT code's match a calculation with all the electrons."}, "notes": ["A Bader charge is not an oxidation state: in a salt it's usually smaller, and in an alloy it also counts how the atoms share the space.", "Our own script averages the atoms' charges, and gives any maximum of the density on a bond between two like atoms of a non-metal or metalloid to those atoms.", "Electrons between the atoms, as in an electride, count as an atom's unless the density has a maximum there."], "structure": {"cell": {"a": 4.25, "c": 19.133}, "sites": [["Sr", "2a", 0, 0, 0], ["Sr", "2b", 0, 0, 0.25], ["Al", "4f", "1/3", "2/3", 0.1283], ["Si", "4f", "1/3", "2/3", 0.6217]], "relaxed_in": "r²SCAN", "starting_structure": "a calculated one from the Alexandria database"}, "values": {"mean_charges_e": {"Sr": 1.33, "Al": 1.14, "Si": -2.47}, "mean_basin_volumes_Å3": {"Sr": 20.4, "Al": 15.3, "Si": 39.1}}, "ground_state": {"method": "r²SCAN", "program": "our DFT code", "energy_above_hull_meV_per_atom": 0, "magnetic_order": "none"}, "run_times": {"this_property": ["Our DFT code, r²SCAN single point with Bader charges (12 atoms, 432 k-points): 18 s on 4 vCPUs (AMD EPYC)."]}}